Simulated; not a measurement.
{"formula": "CsBa2PaS5", "space_group": "Immm", "property": "Bader charges", "method": {"name": "r²SCAN+rVV10, with Bader's analysis of the density", "program": "our DFT code", "known_error": "In our tests on over 100 crystals, our DFT code's and VASP's mean charges of an element differed by 0.01 e in the median, and by about 0.3 e at most, in perchlorates, where our DFT code's match a calculation with all the electrons."}, "notes": ["Sites are numbered by element in the order of the structure's list, and are given only where an element's atoms differ by 0.05 e or more.", "A Bader charge is not an oxidation state: in a salt it's usually smaller, and in an alloy it also counts how the atoms share the space.", "Our own script averages the atoms' charges, and gives any maximum of the density on a bond between two like atoms of a non-metal or metalloid to those atoms.", "The values leave out spin–orbit coupling.", "The remaining notes are on the crystal's structure and ground state.", "Few compounds of Pa have been made, so a missing competing phase is likelier than usual.", "The gap in r²SCAN+rVV10 is typically 20 to 30% too narrow, by our tests.", "With spin–orbit coupling a gap in r²SCAN+rVV10 is usually too narrow, so it needn't be nearer the real one than the gap without."], "structure": {"cell": {"a": 5.199, "b": 7.716, "c": 14.744}, "sites": [["Cs", "2a", 0, 0, 0], ["Ba", "4j", 0.5, 0, 0.2864], ["Pa", "2c", 0.5, 0.5, 0], ["S", "2d", 0.5, 0, 0.5], ["S", "8l", 0, 0.2288, 0.3674]], "relaxed_in": "r²SCAN+rVV10", "starting_structure": "a calculated one from the Alexandria database"}, "values": {"mean_charges_e": {"Cs": 0.83, "Ba": 1.5, "Pa": 2.33, "S": -1.23}, "charges_of_unlike_sites_e": {"S1": -1.16, "S2": -1.25}, "mean_basin_volumes_Å3": {"Cs": 40.8, "Ba": 28.6, "Pa": 18.2, "S": 35.2}}, "ground_state": {"method": "r²SCAN+rVV10", "program": "our DFT code", "energy_above_hull_meV_per_atom": 1, "magnetic_order": "none"}, "run_times": {"this_property": ["Our DFT code, r²SCAN+rVV10 single point with Bader charges (9 atoms, 135 k-points): 37 s on 4 vCPUs (AMD EPYC)."]}}